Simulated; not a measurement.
{"formula": "YPdAg2", "space_group": "Cmcm", "property": "relaxed structure and formation energy", "method": {"name": "r²SCAN", "program": "dft", "known_error": "On alloys and other crystals with few anions or none in our tests, it missed measured formation enthalpies by 0.05 eV per atom and volumes by 1.5% on average. Its competing phases and elements may have used any of our builds. Put on one zero, their energies agreed within 0.13 meV per atom in nine of ten, but about one magnetic run in fifty ended in another state."}, "notes": ["A learned potential took the relaxation's first steps, and DFT finished it. No distortion of lower symmetry was looked for, except any that an order of spins or orbitals brings, so the crystal may be unstable against one.", "The hull is built from a list of measured and predicted phases of these elements, in the same method. Most of those were relaxed by a learned potential and then loosely by DFT, which in a few left the potential's cell as it was.", "In our tests the cohesive energies of 22 transition metals missed by 0.4 eV per atom on average, and a compound carries its elements' errors in proportion.", "The states at the Fermi level are averaged over about 0.1 eV.", "The formation energy is relative to hcp Y (ferromagnetic in r²SCAN, unlike the real metal; the moments lower that metal by about 40 meV per Y atom), fcc Pd (ferromagnetic in r²SCAN, unlike the real metal; the moments lower that metal by about 10 meV per Pd atom) and fcc Ag."], "structure": {"cell": {"a": 4.235, "b": 9.739, "c": 7.76}, "sites": [["Y", "4c", 0, 0.0688, 0.25], ["Pd", "4c", 0, 0.7755, 0.25], ["Ag", "8f", 0, 0.3649, 0.0552]], "relaxed_in": "r²SCAN", "before_relaxation": {"source": "a calculated one from the Alexandria database", "space_group": "Cmcm", "cell": {"a": 4.227, "b": 9.785, "c": 7.98}, "sites": [["Y", "4c", 0, 0.0648, 0.25], ["Pd", "4c", 0, 0.7701, 0.25], ["Ag", "8f", 0, 0.3637, 0.0551]]}}, "values": {"formation_energy_eV_per_atom": -0.433, "energy_above_hull_meV_per_atom": 60, "cohesive_energy_eV_per_atom": 3.92, "band_gap_eV": 0.0, "states_at_fermi_level_per_eV_per_atom": 0.38, "unenhanced_sommerfeld_coefficient_mJ_per_K2_per_mol_of_atoms": 0.89, "density_g_per_cm3": 8.53, "volume_Å3_per_atom": 20.01, "magnetic_order": "none", "dimensions_of_bonding": 3, "is_polar": false, "nearest_neighbours_Å": {"Pd–Ag": 2.74, "Y–Pd": 2.86}, "neighbours": {"Y": "3 Pd (1 at 2.86 and 2 at 2.92 Å) and 10 Ag (4 at 3.24, 2 at 3.26 and 4 at 3.27 Å)", "Pd": "6 Ag at 2.74 Å and 3 Y (1 at 2.86 and 2 at 2.92 Å)", "Ag": "3 Pd at 2.74 Å, 4 Ag (1 at 2.77, 1 at 3.02 and 2 at 3.20 Å) and 5 Y (2 at 3.24, 1 at 3.26 and 2 at 3.27 Å)"}, "lowest_mixture_of_other_formulas": [{"formula": "Y14Ag51", "space_group": "P-6", "share_of_atoms": 0.503, "formation_energy_eV_per_atom": -0.239, "structure_is_from": "the Materials Project"}, {"formula": "Y2Pd5Ag", "space_group": "Pbam", "share_of_atoms": 0.289, "formation_energy_eV_per_atom": -0.826, "structure_is_by_analogy": true}, {"formula": "YPdAg", "space_group": "Cmcm", "share_of_atoms": 0.209, "formation_energy_eV_per_atom": -0.641, "structure_is_from": "Alexandria"}], "energy_above_that_mixture_meV_per_atom": 60}, "notes_on_the_results": {"notes": ["Another structure of this formula, one from Alexandria in space group I4/mmm, lies 46 meV per atom below the crystal. That structure has a formation energy of −0.479 eV per atom and 18.8 Å³ per atom, and is listed with 4 atoms in its primitive cell. On its own mesh of k-points, that structure's gap is zero in r²SCAN.", "No lower state came from starting with parallel or opposed spins."]}, "run_times": {"relaxation_and_ground_state": ["The learned potential PET-MAD, first guess at the structure, which DFT may not use (8 atoms): 13 s on 4 vCPUs (Intel Xeon).", "r²SCAN single point, 8 runs (8 atoms): from 9 s (240 k-points, light settings) to 36 s (240 k-points, spin-polarised, light settings) on 4 vCPUs (Intel Xeon), summing to 2.4 min.", "r²SCAN single point, 4 runs (16 atoms, spin-polarised, light settings): from 8 s (120 k-points) to 21 s (150 k-points) on 16 vCPUs, summing to 63 s.", "r²SCAN relaxation, 2 runs (8 atoms): 9 s (600 k-points, 5 steps) and 11 s (240 k-points, 6 steps) on 16 vCPUs.", "r²SCAN single point with band energies (8 atoms, 288 k-points, bands at 244 k-points): 22 s on 16 vCPUs (Intel Xeon).", "Together these used 38 vCPU-minutes."]}}